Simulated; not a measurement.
{"formula": "NaCoO2", "space_group": "R-3m", "property": "Bader charges", "method": {"name": "r²SCAN+U (U = 2.3 eV on Co), with Bader's analysis of the density", "program": "our DFT code", "known_error": "In our tests on over 100 crystals, our DFT code's and VASP's mean charges of an element differed by 0.01 e in the median, and by about 0.3 e at most, in perchlorates, where our DFT code's match a calculation with all the electrons."}, "notes": ["A Bader charge is not an oxidation state: in a salt it's usually smaller, and in an alloy it also counts how the atoms share the space.", "Our own script averages the atoms' charges, and gives any maximum of the density on a bond between two like atoms of a non-metal or metalloid to those atoms.", "The remaining notes are on the crystal's structure and ground state.", "In a compound of low-spin Fe, Co or Ni without moments, the gap in r²SCAN+U can be too wide as well as too narrow."], "values": {"mean_charges_e": {"Na": 0.86, "Co": 1.47, "O": -1.17}, "mean_basin_volumes_Å3": {"Na": 7.2, "Co": 7.4, "O": 11.3}}, "structure": {"cell": {"a": 2.88, "c": 15.543}, "sites": [["Na", "3a", 0, 0, 0], ["Co", "3b", 0, 0, 0.5], ["O", "6c", 0, 0, 0.2305]], "relaxed_in": "r²SCAN+U (U = 2.3 eV on Co)", "starting_structure": "a calculated one from the Materials Project"}, "ground_state": {"method": "r²SCAN+U", "program": "our DFT code", "energy_above_hull_meV_per_atom": 0, "magnetic_order": "none"}, "run_times": {"this_property": ["Our DFT code, r²SCAN+U single point with Bader charges (4 atoms, 1,323 k-points): 7 s on 4 vCPUs (AMD EPYC)."]}}